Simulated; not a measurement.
{"formula": "Ca4MgF10", "space_group": "I4/m", "property": "orbital make-up of the electronic states", "method": {"name": "r²SCAN, with Löwdin's projections of the states", "program": "our DFT code", "known_error": "In our tests on 61 crystals, our DFT code and VASP agreed within 0.05 eV on a centre and 1 point on a share nine times in ten, but another choice of orbitals often changes a share by 10 to 60% of itself, and typically moves a centre by 0.1 eV, or by 0.3 for an early metal's d and 0.7 for a metal's p."}, "notes": ["Our DFT code projects the states on free atoms' orbitals, made orthogonal by Löwdin's method, and our own script averages over energy, so counts and shares are approximate.", "A shell's centre is the mean energy of the middle 80% of its filled states, over all its element's atoms, and its marks are the means around their 10% and 90% points. Its count includes its share of the bonds, so a formally empty shell has one too.", "What a shell has below the lowest energy that is counted, as in the 2s bands of N, O and F, is left out, so its count can be short.", "Energies are from the valence-band top, and states are counted down to −12 eV. A shell may have gaps between its marks, so its centre is a mean and needn't be a level. Weight in a distant band can pull a mark far out, and the centre too.", "The shares of the highest filled and the lowest empty state are means over any states that are degenerate with them. Those within 0.3 eV can differ, since a flatter band nearby can outweigh that state.", "The empty d shell of Ca is projected on for the shares, and not for the counts.", "The d shell of Ca is wide enough to take in part of the neighbours' states, so its weight in the filled states can be too high.", "The remaining notes are on the crystal's structure and ground state.", "The gap of a halide in r²SCAN is typically 25 to 35% too narrow, by our tests."], "caution": "Some of these results are doubtful; see the notes after them.", "structure": {"cell": {"a": 8.444, "c": 5.347}, "sites": [["Ca", "8h", 0.2028, 0.3992, 0], ["Mg", "2a", 0, 0, 0], ["F", "4d", 0, 0.5, 0.25], ["F", "16i", 0.0969, 0.1913, 0.2391]], "relaxed_in": "r²SCAN", "starting_structure": "a calculated one from the Alexandria database"}, "values": {"filled_shells": {"F 2p": {"electrons_per_atom": 5.8, "centre_eV": -1.32, "lower_mark_eV": -2.4, "upper_mark_eV": -0.3}}, "shares_within_0.3_eV_of_the_valence_band_top_percent": {"F 2p": 98, "Ca 3d": 1, "the rest": 1}, "shares_within_0.3_eV_of_the_conduction_band_bottom_percent": {"Ca 3d": 2, "F 2p": 2, "the rest": 96}, "shares_of_the_highest_filled_state_percent": {"F 2p": 100}, "shares_of_the_lowest_empty_state_percent": {"Ca 3d": 2, "the rest": 98}}, "ground_state": {"method": "r²SCAN", "program": "our DFT code", "energy_above_hull_meV_per_atom": 55, "magnetic_order": "none"}, "notes_on_the_results": {"notes": ["The rest of the states lies in shells that aren't named, such as most elements' outer s, or in no orbital, as between the atoms. At the conduction-band bottom it is so large that the named shells are a poor description. Most metals' empty p shells aren't projected on, so their neighbours' counts and shares take in part of that weight."]}, "run_times": {"this_property": ["Our DFT code, r²SCAN single point with density of states, 2 runs (15 atoms, 6×6×6 k-mesh, 12×12×12 k-mesh for the density of states): 18 to 20 s each on 16 vCPUs (AMD EPYC).", "Of these, the runs added for the analysis of the shells (methods run: r²SCAN) used 5.3 vCPU-minutes.", "Of these, the runs added for the analysis of the band edges (methods run: r²SCAN) used 4.8 vCPU-minutes.", "A calculation may also rest on runs that weren't added for it."]}}